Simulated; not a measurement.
{"formula": "Ca2ZnMoO6", "space_group": "P2_1/c", "property": "band gap under pressure", "method": {"name": "r²SCAN, from cells of slightly less and more volume with the shape and atoms relaxed, at 0 K", "program": "dft", "known_error": "In our tests of r²SCAN on nine mostly stiff crystals without moments, the gap's dE/d ln V was on average 1.0 eV from the measured one and its dE/dP 7 meV per GPa, though a soft crystal's error per GPa can be many times that."}, "notes": ["The remaining notes are on the crystal's structure and ground state.", "The gap in r²SCAN is typically 20 to 30% too narrow, by our tests."], "structure": {"cell": {"a": 5.393, "b": 5.59, "c": 9.36, "beta": 124.9}, "sites": [["Ca", "4e", 0.2341, 0.0569, 0.7476], ["Zn", "2a", 0, 0, 0], ["Mo", "2d", 0.5, 0, 0.5], ["O", "4e", 0.1667, 0.1906, 0.4546], ["O", "4e", 0.2618, 0.716, 0.4483], ["O", "4e", 0.3533, 0.03, 0.2599]], "relaxed_in": "r²SCAN", "starting_structure": "a calculated one from the Alexandria database"}, "values": {"gap_slope_with_pressure_meV_per_GPa": -7.7, "gap_slope_with_log_volume_eV": 1.19, "least_direct_gap_slope_with_log_volume_eV": 1.49, "hydrostatic_bulk_modulus_GPa": 155}, "ground_state": {"method": "r²SCAN", "program": "dft", "energy_above_hull_meV_per_atom": 33, "band_gap_eV": 2.65, "magnetic_order": "none"}, "notes_on_the_results": {"notes": ["With 2% less and more volume (steps of 0.02 in ln V), and the shape and atoms relaxed, the pressure changes by +3.24 and −2.96 GPa, which is a bulk modulus of 155 GPa. Each 1% of volume changes a by 0.35%, b by 0.32% and c by 0.36%, and the angles too.", "The r²SCAN gap changes by −25 meV when squeezed and by +23 meV when stretched, so dE/d ln V is 1.19 eV and dE/dP is −7.7 meV per GPa.", "The least direct gap changes by −31 meV when squeezed and by +28 meV when stretched, so its dE/d ln V is 1.49 eV and its dE/dP is −9.6 meV per GPa."]}, "run_times": {"this_property": ["r²SCAN relaxation in a fixed cell, 7 runs (20 atoms, 180 k-points): from 14 s (1 step) to 24 s (4 steps) on 16 vCPUs (AMD EPYC), summing to 2.2 min.", "r²SCAN single point with band energies, 3 runs (20 atoms, 36 k-points): from 8 s (bands at 47 k-points) to 12 s (bands at 69 k-points) on 16 vCPUs (AMD EPYC), summing to 30 s.", "Together these used 43 vCPU-minutes."]}}